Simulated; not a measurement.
{"formula": "MgMnPd6", "space_group": "P4/mmm", "property": "Bader charges", "method": {"name": "r²SCAN, with Bader's analysis of the density", "program": "our DFT code", "known_error": "In our tests on over 100 crystals, our DFT code's and VASP's mean charges of an element differed by 0.01 e in the median, and by about 0.3 e at most, in perchlorates, where our DFT code's match a calculation with all the electrons."}, "notes": ["Sites are numbered by element in the order of the structure's list, and are given only where an element's atoms differ by 0.05 e or more.", "A Bader charge is not an oxidation state: in a salt it's usually smaller, and in an alloy it also counts how the atoms share the space.", "Our own script averages the atoms' charges, and gives any maximum of the density on a bond between two like atoms of a non-metal or metalloid to those atoms.", "Electrons between the atoms, as in an electride, count as an atom's unless the density has a maximum there.", "The remaining notes are on the crystal's structure and ground state.", "r²SCAN can give a metal moments that are too large, or that the real one lacks, and can choose the wrong order."], "structure": {"cell": {"a": 3.914, "c": 7.843}, "sites": [["Mg", "1a", 0, 0, 0], ["Mn", "1b", 0, 0, 0.5], ["Pd", "1c", 0.5, 0.5, 0], ["Pd", "1d", 0.5, 0.5, 0.5], ["Pd", "4i", 0, 0.5, 0.253]], "relaxed_in": "r²SCAN", "starting_structure": "a calculated one from the Alexandria database"}, "values": {"mean_charges_e": {"Mg": 1.62, "Mn": 0.98, "Pd": -0.43}, "charges_of_unlike_sites_e": {"Pd1": -0.56, "Pd2": -0.32, "Pd3": -0.43}, "mean_basin_volumes_Å3": {"Mg": 5.4, "Mn": 10.8, "Pd": 17.3}}, "ground_state": {"method": "r²SCAN", "program": "our DFT code", "energy_above_hull_meV_per_atom": 5, "magnetic_order": "antiferromagnetic"}, "run_times": {"this_property": ["Our DFT code, r²SCAN single point with Bader charges (16 atoms, 392 k-points, spin-polarised): 54 s on 16 vCPUs (AMD EPYC)."]}}